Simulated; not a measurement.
{"formula": "La5Co2Al2", "space_group": "Pbam", "property": "Bader charges", "method": {"name": "r²SCAN, with Bader's analysis of the density", "program": "our DFT code", "known_error": "In our tests on over 100 crystals, our DFT code's and VASP's mean charges of an element differed by 0.01 e in the median, and by about 0.3 e at most, in perchlorates, where our DFT code's match a calculation with all the electrons."}, "notes": ["Sites are numbered by element in the order of the structure's list, and are given only where an element's atoms differ by 0.05 e or more.", "A Bader charge is not an oxidation state: in a salt it's usually smaller, and in an alloy it also counts how the atoms share the space.", "Our own script averages the atoms' charges, and gives any maximum of the density on a bond between two like atoms of a non-metal or metalloid to those atoms.", "Electrons between the atoms, as in an electride, count as an atom's unless the density has a maximum there.", "The remaining notes are on the crystal's structure and ground state.", "r²SCAN puts the magnetic metals Cr, Fe and Co too low in energy beside many of their compounds, so one that has been made can seem unstable, most of all where that element is among its competing phases."], "structure": {"cell": {"a": 7.258, "b": 14.086, "c": 4.5}, "sites": [["La", "2a", 0, 0, 0], ["La", "4g", 0.0268, 0.2634, 0], ["La", "4h", 0.1541, 0.5741, 0.5], ["Co", "4g", 0.1517, 0.42, 0], ["Al", "4h", 0.2081, 0.8621, 0.5]], "relaxed_in": "r²SCAN", "starting_structure": "a guess, made by putting other elements into another crystal's structure, and relaxing or resizing it with learned potentials"}, "values": {"mean_charges_e": {"La": 0.79, "Co": -1.54, "Al": -0.45}, "charges_of_unlike_sites_e": {"La1": 0.8, "La2": 0.71, "La3": 0.87}, "mean_basin_volumes_Å3": {"La": 27.1, "Co": 21.2, "Al": 25.9}}, "ground_state": {"method": "r²SCAN", "program": "our DFT code", "energy_above_hull_meV_per_atom": 46, "magnetic_order": "none"}, "run_times": {"this_property": ["Our DFT code, r²SCAN single point with Bader charges (18 atoms, 210 k-points): 32 s on 16 vCPUs (AMD EPYC)."]}}